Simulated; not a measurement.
{"formula": "Co4AgGa5", "space_group": "P4/mmm", "property": "Bader charges", "method": {"name": "r²SCAN, with Bader's analysis of the density", "program": "our DFT code", "known_error": "In our tests on over 100 crystals, our DFT code's and VASP's mean charges of an element differed by 0.01 e in the median, and by about 0.3 e at most, in perchlorates, where our DFT code's match a calculation with all the electrons."}, "notes": ["Sites are numbered by element in the order of the structure's list, and are given only where an element's atoms differ by 0.05 e or more.", "A Bader charge is not an oxidation state: in a salt it's usually smaller, and in an alloy it also counts how the atoms share the space.", "Our own script averages the atoms' charges, and gives any maximum of the density on a bond between two like atoms of a non-metal or metalloid to those atoms.", "Electrons between the atoms, as in an electride, count as an atom's unless the density has a maximum there.", "The remaining notes are on the crystal's structure and ground state.", "r²SCAN puts the magnetic metals Cr, Fe and Co too low in energy beside many of their compounds, so one that has been made can seem unstable, most of all where that element is among its competing phases.", "r²SCAN can give a metal moments that are too large, or that the real one lacks, and can choose the wrong order."], "values": {"mean_charges_e": {"Co": -0.33, "Ag": -0.2, "Ga": 0.3}, "charges_of_unlike_sites_e": {"Ga1": 0.33, "Ga2": 0.26, "Ga3": 0.32}, "mean_basin_volumes_Å3": {"Co": 12.0, "Ag": 17.6, "Ga": 12.2}}, "structure": {"cell": {"a": 2.876, "c": 15.303}, "sites": [["Co", "2g", 0, 0, 0.2223], ["Co", "2g", 0, 0, 0.4082], ["Ag", "1a", 0, 0, 0], ["Ga", "1d", 0.5, 0.5, 0.5], ["Ga", "2h", 0.5, 0.5, 0.1322], ["Ga", "2h", 0.5, 0.5, 0.3159]], "relaxed_in": "r²SCAN", "starting_structure": "a calculated one from the Alexandria database"}, "ground_state": {"method": "r²SCAN", "program": "our DFT code", "energy_above_hull_meV_per_atom": 57, "magnetic_order": "antiferromagnetic"}, "run_times": {"this_property": ["Our DFT code, r²SCAN single point with Bader charges (10 atoms, 784 k-points, spin-polarised): 1.8 min on 16 vCPUs (Intel Xeon)."]}}